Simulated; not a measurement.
{"material": "amorphous SiO₂/largely crystalline HfO₂ with an oxide layer of 50% Dy and 50% P", "family": "dipole layers between amorphous silica and largely crystalline hafnia", "design": {"dopant": "Dy", "codopant": "P", "share": 50}, "added_cations_1e14_per_cm2": {"Dy": 3.63, "P": 3.63}, "method": "Learned potentials made this structure. NEP89 quenched the two films, and PET-MAD relaxed them, and then, with every mass set to 25 u, melted the middle of the stack at 5000 K, held it at 3200 K for 4.5 ps, cooled it to 1400 K in 9 ps and then to 100 K, and relaxed it. r²SCAN in our DFT code at 500 eV (PAW, Γ point, dipole correction) then relaxed it for up to 12 steps, towards 0.12 eV/Å. Atoms tagged 0 stayed where the potentials put them, and those tagged 2 moved as one body. The undoped stacks' and crystalline oxides' values were calculated beforehand in our DFT code, with the same PAW files. A threshold shift is the vacuum step of a blank, which is the same stack with a layer of HfO₂, less this stack's. The learned potential is poor for open 4f shells, so it melted Y in place of Dy, and only the DFT relaxation tells the two apart. There Dy is trivalent, with its 4f electrons held in the core, so their levels are left out of the gap. In trials with P alone, no chain of bonds joined the silica to the hafnia in 3 of 16 cells. The shift of such a cell is that of two separate faces with the oxide between them, and not of a bonded gate stack.", "check_against_measurements": "This method missed its check: for six elements, differences between mean shifts were 0.32 V off, where 0.25 was allowed and predicting no change gives 0.44. That supports a large change's direction, and not its size. The other quantities are unchecked. Measured with Dy alone, in other stacks: about −0.25 V from a 1 nm cap, of which an unknown share reached the interface (Van Elshocht et al., Journal of Vacuum Science and Technology B 27, 209, 2009). No measured shift was compared for P.", "limits": "There is no silicon channel, gate metal or fixed charge, and the layer was put at the interface by hand. The potentials have no explicit long-range electrostatics. PET-MAD's energies favour large dipoles more than r²SCAN's do, so it probably exaggerates differences between layers. The slab's free faces can set its gap. The melt's height is fixed by an assumed volume for each oxide, which the added thickness mostly repeats.", "note": "This is one small glass. Its step scatters from glass to glass by 0.6 to 1.2 V, depending on the layer, so only the mean of many is a prediction. A state's shares are as our DFT code divides it among the atoms, and another division would give other shares.", "caution": "Some of these results are doubtful; see the notes after them.", "zero_of_the_shifts": "The blank only adds HfO₂ to HfO₂, which should shift nothing, yet its vacuum step lies 0.26 ± 0.05 V from that of the stack with no layer, for an unknown cause. So the zero of these shifts is unsure by about that much, and those from the blank were mostly more negative than the measured ones. This layer's mean shift is negative from the blank and positive from the stack with no layer, so the calculation doesn't show which way it moves a threshold.", "threshold_shift_of_all_cells_V": {"mean": -0.204, "standard_error": 0.08, "cells": 128, "mean_from_the_stack_with_no_layer": 0.061}, "r2SCAN": {"vacuum_step_hafnia_less_silica_eV": -3.276, "slab_gap_eV": 2.479, "highest_filled_state_shares": {"Si": 0.02, "O": 0.94, "Hf": 0.0, "P": 0.0, "Dy": 0.03}, "lowest_empty_state_shares": {"Si": 0.0, "O": 0.39, "Hf": 0.61, "P": 0.0, "Dy": 0.0}, "threshold_shift_V": 1.343, "largest_force_left_eV_per_angstrom": 0.963, "dopants": {"Dy": {"effective_coordination_number": 4.92, "oxygen_bond_angstrom": 2.239, "share_of_its_oxygens_on_Si": 0.42, "share_of_its_oxygens_on_Hf": 0.32}, "P": {"effective_coordination_number": 3.93, "oxygen_bond_angstrom": 1.536, "share_of_its_oxygens_on_Si": 0.07, "share_of_its_oxygens_on_Hf": 0.4}}, "Si_O_Si_bridges": 42, "oxygens_on_one_Si": 12, "O_O_bonds": 0}, "structure_from_the_learned_potentials": {"cell_angstrom": [10.5, 10.5, 30.0], "elements": "Si O O O O Si Si O O O Si O Si O O Si Si O Si Si O O O O O O O Si O O Si O O O O O O O Si O Si Si O O Si O Si O O O O Si O O O O Si O O O Si O O Si O O Si O O Si Si Si O Hf Hf O O O O O O O O Hf O Hf O O O O O Hf O Hf O Hf O O O O O Hf Hf O O Hf Hf O O O O O Hf Hf O O O O Hf Hf O O O O Hf Hf O O O O Hf Hf O O Hf Hf O Hf Hf O O O Hf O O O O O O O O P O O O Dy O O Dy P O P P Dy O Dy O O", "tags": "000001011011011100101010101100101100001101100101011011011110000110100100221222121111112221212121122121112212111222111122122112111222222112212211111111111111111111111111", "positions_angstrom": [[2.89, 8.423, 5.847], [7.888, 6.806, 6.195], [8.286, 2.009, 7.173], [9.665, 8.575, 5.699], [4.387, 8.602, 5.271], [8.925, 2.913, 11.418], [6.776, 9.222, 8.728], [4.161, 3.528, 9.716], [0.65, 4.843, 13.123], [8.072, 8.752, 7.864], [9.997, 9.553, 12.247], [10.413, 5.583, 10.626], [1.938, 3.24, 6.914], [7.134, 10.459, 9.67], [0.974, 2.202, 13.468], [8.9, 5.463, 10.007], [1.843, 8.073, 8.388], [3.144, 2.26, 6.434], [1.732, 7.682, 19.634], [1.388, 6.0, 6.388], [5.983, 2.1, 10.592], [4.971, 0.527, 5.682], [2.728, 8.936, 12.435], [1.742, 9.541, 5.489], [8.294, 4.015, 10.442], [8.966, 5.626, 8.383], [7.889, 6.506, 10.687], [0.015, 3.442, 13.682], [0.643, 9.047, 7.847], [0.4, 2.81, 6.61], [0.502, 1.347, 10.17], [2.182, 4.626, 6.151], [5.089, 6.115, 11.141], [9.036, 3.373, 12.949], [7.006, 9.18, 5.436], [5.868, 2.868, 6.126], [1.496, 6.551, 7.92], [10.315, 5.756, 6.091], [1.755, 8.093, 11.479], [6.162, 8.042, 9.619], [8.16, 8.385, 6.27], [6.868, 0.831, 10.987], [8.259, 1.46, 11.438], [10.125, 0.452, 6.219], [8.85, 5.644, 6.76], [2.124, 1.618, 10.176], [0.329, 9.528, 6.309], [2.126, 8.312, 9.922], [4.987, 1.571, 8.185], [10.409, 2.689, 10.829], [2.132, 6.536, 11.839], [9.874, 1.693, 7.191], [0.208, 0.108, 11.173], [6.27, 7.904, 12.28], [2.157, 7.042, 5.411], [5.747, 4.377, 15.196], [6.363, 7.06, 10.897], [2.133, 4.129, 11.086], [1.594, 6.18, 20.386], [5.635, 9.435, 7.601], [4.702, 1.822, 6.593], [6.578, 3.609, 8.487], [3.113, 8.473, 7.464], [1.136, 5.241, 11.646], [8.453, 9.469, 12.452], [1.97, 3.516, 8.499], [2.619, 3.175, 9.918], [10.328, 1.296, 8.676], [8.047, 4.34, 6.296], [5.448, 2.729, 9.244], [7.188, 3.207, 7.018], [5.518, 9.542, 5.988], [3.539, 2.19, 22.901], [0.039, 0.72, 24.294], [10.123, 4.333, 16.972], [7.035, 2.19, 22.906], [5.284, 4.677, 24.671], [5.29, 7.119, 24.722], [5.3, 8.895, 21.063], [5.291, 9.927, 24.667], [10.113, 6.453, 17.175], [5.858, 6.864, 14.727], [8.766, 8.882, 21.131], [3.722, 10.241, 20.662], [3.425, 3.643, 19.084], [1.801, 2.199, 19.594], [0.036, 4.718, 22.714], [0.033, 7.441, 22.909], [0.044, 9.969, 22.71], [1.755, 0.649, 20.936], [1.792, 9.924, 24.665], [2.567, 6.255, 16.565], [3.536, 4.719, 22.715], [3.601, 4.926, 20.601], [0.037, 2.193, 22.908], [6.903, 4.966, 20.619], [2.581, 8.564, 20.718], [3.537, 7.439, 22.911], [8.785, 4.678, 24.669], [8.53, 0.826, 20.478], [7.041, 7.437, 22.902], [0.477, 9.111, 15.619], [10.326, 5.066, 20.665], [0.093, 1.237, 19.118], [1.791, 1.866, 24.717], [3.54, 0.72, 24.292], [5.124, 2.384, 19.086], [8.783, 7.122, 24.729], [5.169, 9.709, 14.208], [6.533, 1.368, 14.254], [8.923, 3.53, 21.105], [3.543, 9.964, 22.71], [7.037, 5.971, 24.298], [8.785, 3.308, 23.196], [5.133, 3.563, 21.097], [3.404, 1.068, 19.092], [1.758, 3.567, 21.093], [8.783, 2.748, 17.356], [7.036, 0.722, 24.296], [8.787, 8.557, 23.194], [0.009, 3.838, 19.049], [1.785, 4.674, 24.67], [8.791, 9.93, 24.662], [8.635, 5.963, 20.297], [8.855, 2.453, 19.319], [1.786, 8.555, 23.193], [5.572, 0.813, 20.331], [1.617, 7.558, 15.47], [5.235, 5.976, 20.261], [5.285, 1.871, 24.724], [5.286, 3.31, 23.196], [5.29, 8.556, 23.195], [1.781, 7.116, 24.723], [7.038, 9.967, 22.713], [0.032, 5.97, 24.299], [7.048, 9.862, 20.58], [10.042, 3.61, 15.2], [1.788, 3.308, 23.194], [3.534, 5.969, 24.301], [2.48, 7.344, 18.266], [8.785, 1.87, 24.723], [7.038, 4.715, 22.714], [10.333, 10.203, 20.543], [6.989, 3.459, 19.313], [7.444, 9.707, 18.581], [1.584, 4.617, 16.864], [4.159, 1.377, 13.363], [7.332, 9.743, 16.06], [8.17, 5.303, 16.408], [1.794, 10.439, 15.696], [6.006, 0.127, 12.15], [5.074, 5.713, 15.382], [4.635, 5.981, 16.841], [0.166, 8.17, 11.711], [5.752, 2.086, 17.33], [7.055, 2.793, 15.843], [3.667, 5.792, 14.658], [0.18, 9.777, 13.733], [4.265, 7.168, 12.866], [5.422, 0.576, 13.566], [8.957, 7.499, 15.175], [8.055, 9.249, 17.264], [8.762, 6.707, 16.467], [2.18, 0.493, 13.643], [7.866, 7.632, 17.399], [7.207, 8.654, 14.037], [0.393, 8.582, 19.528], [9.563, 9.51, 17.147]]}, "structure_after_r2SCAN": {"cell_angstrom": [10.5, 10.5, 30.0], "elements": "Si O O O O Si Si O O O Si O Si O O Si Si O Si Si O O O O O O O Si O O Si O O O O O O O Si O Si Si O O Si O Si O O O O Si O O O O Si O O O Si O O Si O O Si O O Si Si Si O Hf Hf O O O O O O O O Hf O Hf O O O O O Hf O Hf O Hf O O O O O Hf Hf O O Hf Hf O O O O O Hf Hf O O O O Hf Hf O O O O Hf Hf O O O O Hf Hf O O Hf Hf O Hf Hf O O O Hf O O O O O O O O P O O O Dy O O Dy P O P P Dy O Dy O O", "tags": "000001011011011100101010101100101100001101100101011011011110000110100100221222121111112221212121122121112212111222111122122112111222222112212211111111111111111111111111", "positions_angstrom": [[2.89, 8.423, 5.847], [7.888, 6.806, 6.195], [8.286, 2.009, 7.173], [9.665, 8.575, 5.699], [4.387, 8.602, 5.271], [8.984, 2.986, 11.4], [6.776, 9.222, 8.728], [4.193, 3.591, 9.683], [0.693, 4.924, 13.091], [8.072, 8.752, 7.864], [10.192, 9.654, 12.289], [10.51, 5.699, 10.595], [1.938, 3.24, 6.914], [7.126, 10.438, 9.714], [1.176, 2.297, 13.413], [8.975, 5.572, 10.015], [1.843, 8.073, 8.388], [3.144, 2.26, 6.434], [2.527, 7.906, 19.553], [1.388, 6.0, 6.388], [5.92, 2.074, 10.6], [4.971, 0.527, 5.682], [2.921, 9.026, 12.385], [1.742, 9.541, 5.489], [8.33, 4.169, 10.545], [8.966, 5.626, 8.383], [8.025, 6.669, 10.708], [0.161, 3.482, 13.642], [0.643, 9.047, 7.847], [0.4, 2.81, 6.61], [0.547, 1.423, 10.143], [2.182, 4.626, 6.151], [5.256, 6.181, 11.306], [9.157, 3.317, 12.975], [7.006, 9.18, 5.436], [5.868, 2.868, 6.126], [1.496, 6.551, 7.92], [10.315, 5.756, 6.091], [1.914, 8.152, 11.481], [6.17, 8.046, 9.638], [8.16, 8.385, 6.27], [6.901, 0.878, 10.994], [8.304, 1.552, 11.321], [10.125, 0.452, 6.219], [8.85, 5.644, 6.76], [2.177, 1.687, 10.208], [0.329, 9.528, 6.309], [2.183, 8.33, 9.909], [4.987, 1.571, 8.185], [10.451, 2.786, 10.767], [2.261, 6.599, 11.873], [9.874, 1.693, 7.191], [0.311, 0.206, 11.181], [6.412, 8.074, 12.316], [2.157, 7.042, 5.411], [6.298, 4.47, 15.209], [6.482, 7.167, 10.962], [2.192, 4.209, 11.072], [2.434, 6.491, 20.482], [5.635, 9.435, 7.601], [4.702, 1.822, 6.593], [6.578, 3.609, 8.487], [3.113, 8.473, 7.464], [1.222, 5.344, 11.624], [8.66, 9.604, 12.549], [1.97, 3.516, 8.499], [2.656, 3.241, 9.904], [10.328, 1.296, 8.676], [8.047, 4.34, 6.296], [5.45, 2.731, 9.235], [7.188, 3.207, 7.018], [5.518, 9.542, 5.988], [4.267, 2.504, 23.024], [0.767, 1.034, 24.417], [10.649, 4.385, 16.935], [7.763, 2.504, 23.028], [6.012, 4.991, 24.793], [6.018, 7.432, 24.844], [6.07, 9.185, 21.238], [6.019, 10.241, 24.79], [10.67, 6.517, 16.976], [6.188, 6.945, 14.73], [9.517, 9.173, 21.265], [4.508, 10.491, 20.694], [4.158, 3.94, 19.202], [2.56, 2.457, 19.719], [0.764, 5.032, 22.836], [0.761, 7.755, 23.031], [0.772, 10.283, 22.832], [2.535, 0.838, 21.03], [2.52, 10.238, 24.787], [2.985, 6.275, 16.433], [4.264, 5.032, 22.838], [4.363, 5.219, 20.707], [0.765, 2.506, 23.03], [7.661, 5.25, 20.742], [3.706, 8.8, 20.164], [4.265, 7.753, 23.034], [9.513, 4.991, 24.792], [9.241, 1.086, 20.572], [7.769, 7.751, 23.025], [0.96, 9.1, 15.51], [11.081, 5.338, 20.741], [0.841, 1.533, 19.283], [2.519, 2.18, 24.84], [4.268, 1.034, 24.415], [5.874, 2.674, 19.143], [9.511, 7.436, 24.851], [5.535, 9.836, 14.413], [6.871, 1.492, 14.371], [9.665, 3.831, 21.234], [4.271, 10.278, 22.833], [7.765, 6.285, 24.42], [9.513, 3.621, 23.319], [5.879, 3.857, 21.235], [4.163, 1.374, 19.187], [2.457, 3.837, 21.201], [9.403, 2.824, 17.49], [7.764, 1.036, 24.419], [9.515, 8.871, 23.316], [0.626, 4.167, 19.083], [2.513, 4.988, 24.792], [9.519, 10.244, 24.784], [9.398, 6.267, 20.483], [9.562, 2.719, 19.439], [2.514, 8.869, 23.316], [6.346, 1.056, 20.342], [2.164, 7.58, 15.236], [5.998, 6.252, 20.362], [6.013, 2.184, 24.846], [6.014, 3.623, 23.318], [6.018, 8.869, 23.317], [2.509, 7.43, 24.846], [7.766, 10.281, 22.835], [0.76, 6.284, 24.422], [7.794, 10.11, 20.66], [10.202, 3.617, 15.188], [2.516, 3.622, 23.316], [4.262, 6.283, 24.423], [2.788, 7.41, 18.089], [9.513, 2.184, 24.846], [7.766, 5.029, 22.837], [11.071, 10.484, 20.675], [7.725, 3.75, 19.447], [8.175, 9.781, 18.69], [2.067, 4.571, 16.679], [4.438, 1.475, 13.6], [7.889, 9.804, 16.167], [8.64, 5.359, 16.538], [2.236, 10.447, 15.556], [6.198, 0.251, 12.294], [5.506, 5.731, 15.36], [5.028, 6.013, 16.805], [0.335, 8.259, 11.771], [6.49, 2.386, 17.411], [7.72, 2.951, 15.755], [4.111, 5.694, 14.62], [0.454, 9.885, 13.739], [4.436, 7.271, 12.955], [5.724, 0.702, 13.744], [9.263, 7.509, 15.13], [8.677, 9.3, 17.328], [9.236, 6.753, 16.446], [2.454, 0.633, 13.53], [8.464, 7.687, 17.473], [7.474, 8.737, 14.101], [1.237, 8.839, 19.813], [10.188, 9.508, 17.157]]}, "notes_on_the_results": {"known_limit": "Where our DFT code holds a lanthanide's 4f shell in the core, it uses pslibrary's PAW files with an added f projector. That projector was set by agreement with VASP, so a repeat in VASP isn't wholly independent. "}, "run_times": ["melt and quench of 2 cells with the learned potential PET-MAD, 64 runs (168 atoms): 2,572 to 6,268 s each on 4 vCPUs (AMD EPYC, Intel Xeon).", "r²SCAN relaxation in our DFT code, 128 runs (168 atoms): 143 to 1,090 s each on 16 vCPUs (AMD EPYC, Intel Xeon).", "HSE06 single point in our DFT code, 4 runs (168 atoms): 658 to 1,428 s each on 16 vCPUs (AMD EPYC, Intel Xeon)."]}